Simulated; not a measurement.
{"formula": "C18H18O5", "space_group": "C2", "property": "orbital make-up of the electronic states", "method": {"name": "r²SCAN+rVV10, with Löwdin's projections of the states", "program": "our DFT code", "known_error": "In our tests on 61 crystals, our DFT code and VASP agreed within 0.05 eV on a centre and 1 point on a share nine times in ten, but another choice of orbitals often changes a share by 10 to 60% of itself, and typically moves a centre by 0.1 eV, or by 0.3 for an early metal's d and 0.7 for a metal's p."}, "notes": ["Our DFT code projects the states on free atoms' orbitals, made orthogonal by Löwdin's method, and our own script averages over energy, so counts and shares are approximate.", "A shell's centre is the mean energy of the middle 80% of its filled states, over all its element's atoms, and its marks are the means around their 10% and 90% points. Its count includes its share of the bonds, so a formally empty shell has one too.", "Energies are from the valence-band top, and states are counted down to −12 eV. A shell may have gaps between its marks, so its centre is a mean and needn't be a level. Weight in a distant band can pull a mark far out, and the centre too.", "The shares of the highest filled and the lowest empty state are means over any states that are degenerate with them. Those within 0.3 eV can differ, since a flatter band nearby can outweigh that state.", "The rest of the states lies in shells that aren't named, such as most elements' outer s, or in no orbital, as between the atoms.", "The remaining notes are on the crystal's structure and ground state.", "In a crystal of molecules, the gap in r²SCAN+rVV10 was typically 35 to 45% narrower than by G₀W₀ in our tests."], "caution": "Some of these results are doubtful; see the notes after them.", "values": {"filled_shells": {"C 2p": {"electrons_per_atom": 2.7, "centre_eV": -5.11, "lower_mark_eV": -9.6, "upper_mark_eV": -1.3}, "H 1s": {"electrons_per_atom": 0.7, "centre_eV": -5.69, "lower_mark_eV": -10.0, "upper_mark_eV": -1.9}, "O 2p": {"electrons_per_atom": 4.5, "centre_eV": -3.92, "lower_mark_eV": -8.2, "upper_mark_eV": -0.4}}, "shares_within_0.3_eV_of_the_valence_band_top_percent": {"C 2p": 49, "O 2p": 44, "H 1s": 5, "the rest": 2}, "shares_within_0.3_eV_of_the_conduction_band_bottom_percent": {"C 2p": 72, "O 2p": 24, "H 1s": 1, "the rest": 3}, "shares_of_the_highest_filled_state_percent": {"C 2p": 63, "O 2p": 34, "H 1s": 2, "the rest": 1}, "shares_of_the_lowest_empty_state_percent": {"C 2p": 72, "O 2p": 24, "H 1s": 1, "the rest": 3}}, "structure": {"cell": {"a": 15.164, "b": 4.408, "c": 11.772, "beta": 113.61}, "sites": [["C", "4c", 0.0002, 0, 0.9013], ["C", "4c", 0.0137, 0.8046, 0.8053], ["C", "4c", 0.0876, 0.4261, 0.6691], ["C", "4c", 0.1272, 0.2267, 0.6114], ["C", "4c", 0.141, 0.5019, 0.7935], ["C", "4c", 0.2187, 0.1018, 0.6749], ["C", "4c", 0.2332, 0.379, 0.858], ["C", "4c", 0.2287, 0.6806, 0.2005], ["C", "4c", 0.2439, 0.3919, 0.3902], ["H", "4c", 0.0038, 0.9424, 0.7239], ["H", "4c", 0.0165, 0.5202, 0.6193], ["H", "4c", 0.0374, 0.6157, 0.2225], ["H", "4c", 0.0683, 0.1218, 0.1422], ["H", "4c", 0.0584, 0.1686, 0.9366], ["H", "4c", 0.0877, 0.1655, 0.5148], ["H", "4c", 0.1582, 0.5829, 0.1495], ["H", "4c", 0.2051, 0.8387, 0.5137], ["H", "4c", 0.2278, 0.9386, 0.0454], ["O", "2a", 0, 0.8158, 0], ["O", "4c", 0.1103, 0.6892, 0.8597], ["O", "4c", 0.1633, 0.2802, 0.3477]], "relaxed_in": "r²SCAN+rVV10", "starting_structure": "a measured one from the Crystallography Open Database"}, "ground_state": {"method": "r²SCAN+rVV10", "program": "our DFT code", "energy_above_hull_meV_per_atom": 228, "magnetic_order": "none"}, "notes_on_the_results": {"notes": ["What a shell has below the lowest energy that is counted, as in the 2s bands of N, O and F, is left out, so its count can be short. That limit may run through a band here, so the marks and centres of H 1s may depend on it.", "The remaining notes are on the crystal's structure and ground state.", "Its volume ends 5% smaller than in the measured structure from which it began. The calculation leaves out thermal and zero-point expansion."]}, "run_times": {"this_property": ["Our DFT code, r²SCAN+rVV10 single point with density of states (41 atoms, 6×6×6 k-mesh, 14×14×14 k-mesh for the density of states): 3.6 min on 16 vCPUs (AMD EPYC)."]}}